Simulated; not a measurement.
{"film": "amorphous LaAlO₃", "guest": "La", "method": "Plane-wave PAW DFT in our DFT code, at Γ, in fixed periodic cells with one added atom of the guest. Many starts were proposed by a learned potential, and r²SCAN found every structure here, with a cutoff of 330 eV, coarse grids and a held total spin. Energies are single points at those structures, with a free spin and the program's search for lower electronic states, in r²SCAN, r²SCAN+rVV10 and PBEsol at 570 eV, and in HSE06 and DD-PBE0 at 510 eV. (The cutoffs are smooth, and the program's warnings quote their upper ends, 10% higher.) Another method may prefer another site, spin or path than r²SCAN's. DD-PBE0 is PBE0 with 1/ε∞ of exact exchange, here 0.29. A full shell with a wide gap was tested for a magnetic state only in r²SCAN. There is no spin–orbit coupling, and no thermal or zero-point term. A cell's highest filled and lowest empty Kohn–Sham levels are given where they lie at the guest, shifted for its images, which can put them outside the gap.", "cells": "The film is modelled by 6 periodic cells, with no surface, which were chosen from 8 for a low energy and a wide gap. First the learned potential PET-MAD-S 1.6 quenched them from the melt at a median rate of about 60 K/ps, with springs to keep hot anions from pairing. r²SCAN, in an earlier build of our DFT code, then aged each by keeping whichever of over 100 local disturbances lowered it, and r²SCAN+rVV10 relaxed it to zero stress. This record uses 2 of them.", "check_against_measurements": "We found no measured energy of solution or charge level to check these against. Ten ions' bonds in silica, two silicate glasses and As₂Se₃ were a mean of 3.7% from those in X-ray absorption, and mostly too long, which missed our mark of 3%. The measured ions have compensating charges nearby, which these lack, and six are in a glass of another composition.", "known_errors": "Cells scatter by a median 0.14 eV, and in 10 trials another seed's first search moved the stablest energy by a mean of 0.15 eV (each about 6% of a typical one), and at worst by 0.65 eV. In cells four times as large, 9 energies at charge +1 moved by a mean of 0.02 eV (about 1%), 16 at +2 by 0.10 eV (2%), and 10 at higher charges by 0.25 eV (5%), and at worst by 0.53 eV. About a tenth of charged sites have a potential that is centred away from the guest, and can be further off. VASP's r²SCAN, at the same structures, differed from 21 energies of solution by a mean of 0.04 eV (1.5%). A search twice as hard found a site over 0.1 eV lower for 16 of 81 charges, and ended that much higher for 3. Real films have rarer and deeper sites, and other defects, than a few small cells do, and their density may differ.", "film_alone": {"atoms_in_a_cell": {"Al": 21, "La": 21, "O": 63}, "density_g_per_cm3": 4.99, "r²SCAN_permittivity_at_Γ_as_a_median_of_three_cells": {"static": 16.14, "optical": 3.48}, "gap_at_Γ_eV": {"r²SCAN": 4.15, "r²SCAN+rVV10": 4.06, "PBEsol": 3.61, "HSE06": 5.2, "DD-PBE0": 6.3}}, "definitions": "An energy of solution is that of moving one atom from its own crystal (fcc La, relaxed in each semilocal method on a dense mesh), or from the vacuum, to the lowest site found in a cell. Any electrons go to or from the middle of that method's gap. A real contact sets another Fermi level, and each eV higher adds the charge × 1 eV, so a negative energy needn't mean that the metal dissolves. A charge is the whole cell's, and needn't be the guest's oxidation state. Its images are corrected by Kumagai and Oba's scheme. Charges from 0 to +3 were tried. A learned potential relaxed over 100 starts in a cell, in its voids and its bonds, and at each charge r²SCAN relaxed the lowest few and some others. In cell 1 r²SCAN also started from low sites found there for Y and In. In cell 2 r²SCAN also started from low sites found there for Y, In and Sn. The guest replaces no atom, so a slow reaction with the film could end lower. A charge has values only if r²SCAN leaves no loose electron, hole or spin in the film in at least half of the cells, though the film's own bonds may take up or give a pair of electrons. A level under 0 or over the gap lies in a band. Two of the film's atoms count as bonded up to 0.33 Å over their covalent radii's sum, unless both are Si, Ge, B or P and they share two or more N, O or C neighbours. A bond is listed as broken or made only if their distance also changes by over 0.5 Å, and a metal's contacts with metals, Si or Ge aren't listed.", "stablest_charge_at_mid-gap": {"r²SCAN": "+3", "r²SCAN+rVV10": "+3", "PBEsol": "+3", "HSE06": "+3", "DD-PBE0": "+3"}, "its_mean_energy_of_solution_eV": {"from_its_crystal": {"r²SCAN": -4.01, "r²SCAN+rVV10": -4.4, "PBEsol": -3.96}, "from_the_free_atom": {"r²SCAN": -7.94, "r²SCAN+rVV10": -8.62, "PBEsol": -8.71, "HSE06": -8.22, "DD-PBE0": -8.49}}, "references'_moments_μB": {"the_free_atom": {"r²SCAN": 3.0, "r²SCAN+rVV10": 3.0, "PBEsol": 1.0, "HSE06": 1.0, "DD-PBE0": 1.0}}, "mean_charge_levels_over_the_valence_edge_eV": {"r²SCAN": {"+3/+2": 3.24}, "r²SCAN+rVV10": {"+3/+2": 3.21}, "PBEsol": {"+3/+2": 2.94}, "HSE06": {"+3/+2": 3.95}, "DD-PBE0": {"+3/+2": 4.55}}, "methods_agree_on": {"the_stablest_charge": true, "the_sign_from_its_crystal": true, "the_sign_from_the_free_atom": true}, "by_charge": {"+2": {"mean_from_its_crystal_eV": {"r²SCAN": -2.85, "r²SCAN+rVV10": -3.23, "PBEsol": -2.82}, "mean_from_the_free_atom_eV": {"r²SCAN": -6.78, "r²SCAN+rVV10": -7.44, "PBEsol": -7.57, "HSE06": -6.88, "DD-PBE0": -7.09}, "r²SCAN_lowest_sites": {"cell 1": {"from_its_crystal_eV": -2.45, "charge_correction_in_that_eV": 0.38, "film's_bonds_changed": {"broken": {"Al–O": 2, "La–O": 15}, "made": {"La–O": 17}}, "neighbours_Å": "O 2.21, O 2.42, O 2.52, O 2.60, O 2.72, O 2.82, O 2.99, O 3.06, O 3.18", "guest's_Bader_charge_e": 2.01, "cell's_moment_μB": 1.0, "guest's_Hirshfeld_moment_μB": 0.22, "atoms_within_3.6_Å_of_the_guest_xyz": "O -0.57 -1.08 -1.84; O 0.83 -2.26 0.32; O -0.76 0.48 2.36; O -1.73 -1.68 0.98; O -0.29 2.68 0.41; O 2.31 1.53 0.50; O 2.51 -0.26 -1.60; O 1.04 2.22 -1.84; Al -0.72 -3.02 0.45; Al 2.51 1.47 -1.30; O -1.50 1.56 -2.33; Al -0.70 2.88 -1.31; Al -1.83 -0.91 2.55; Al 1.31 2.91 1.09; Al -0.22 -2.71 -2.31; O 3.00 -0.94 1.70"}, "cell 2": {"from_its_crystal_eV": -3.26, "charge_correction_in_that_eV": 0.41, "film's_bonds_changed": {"broken": {"Al–O": 4, "La–O": 9}, "made": {"Al–O": 4, "La–O": 13}}, "neighbours_Å": "O 2.31, O 2.38, O 2.44, O 2.45, O 2.51, O 2.68, O 2.81, O 3.10", "guest's_Bader_charge_e": 2.13, "cell's_moment_μB": 1.0, "guest's_Hirshfeld_moment_μB": 0.01, "atoms_within_3.6_Å_of_the_guest_xyz": "O -1.72 1.51 -0.31; O 1.00 0.79 2.00; O -0.47 -2.30 -0.66; O -0.11 -0.11 -2.45; O 2.00 1.25 -0.85; O -2.27 -0.70 1.25; O 0.67 -1.99 1.87; Al 1.82 -0.72 2.31; O 2.81 -0.98 0.87; Al -3.17 0.42 0.05; Al 3.30 0.30 -0.24"}}}, "+3": {"mean_from_its_crystal_eV": {"r²SCAN": -4.01, "r²SCAN+rVV10": -4.4, "PBEsol": -3.96}, "mean_from_the_free_atom_eV": {"r²SCAN": -7.94, "r²SCAN+rVV10": -8.62, "PBEsol": -8.71, "HSE06": -8.22, "DD-PBE0": -8.49}, "r²SCAN_lowest_sites": {"cell 1": {"from_its_crystal_eV": -3.63, "charge_correction_in_that_eV": 0.98, "film's_bonds_changed": {"broken": {"Al–O": 2, "La–O": 8}, "made": {"Al–O": 1, "La–O": 9}}, "neighbours_Å": "O 2.39, O 2.42, O 2.46, O 2.48, O 2.58, O 2.60, O 2.62, O 2.81", "guest's_Bader_charge_e": 2.14, "cell's_moment_μB": 0, "atoms_within_3.6_Å_of_the_guest_xyz": "O 1.49 -0.17 -1.87; O 1.64 1.73 0.42; O -0.21 -2.38 0.58; O -1.47 -0.61 -1.91; O -1.14 2.31 0.17; O -0.09 0.66 2.52; O 2.02 -1.09 1.27; O -2.77 -0.04 0.48; Al -2.69 1.72 0.66; Al 1.14 -2.53 1.77; Al -3.07 -0.74 -1.15; La 0.27 -2.09 -2.85"}, "cell 2": {"from_its_crystal_eV": -4.4, "charge_correction_in_that_eV": 0.93, "film's_bonds_changed": {"broken": {"Al–O": 3, "La–O": 11}, "made": {"Al–O": 3, "La–O": 8}}, "neighbours_Å": "O 2.34, O 2.39, O 2.39, O 2.50, O 2.58, O 2.70, O 2.77, O 3.25", "guest's_Bader_charge_e": 2.13, "cell's_moment_μB": 0, "atoms_within_3.6_Å_of_the_guest_xyz": "O 0.08 -0.01 -2.34; O -0.38 -2.25 -0.73; O -1.68 1.64 -0.44; O 1.72 0.84 1.61; O 0.68 -1.76 1.76; O -2.41 -0.56 1.08; O 1.89 1.75 -1.02; Al 2.12 -0.80 2.18; Al -3.10 0.69 -0.02; O -0.69 0.61 3.11; Al 2.63 1.86 0.52; Al -1.98 -0.52 2.85; O 3.09 -1.55 0.96"}}}}, "charges_with_no_value": {"0": "In r²SCAN an electron lies in the film, away from the guest, in most or all of the cells.", "+1": "In r²SCAN an electron lies in the film, away from the guest, in most or all of the cells."}, "doubts": ["Some of these results are doubtful; see the notes after them."], "notes_on_the_results": {"doubts": ["At charge +2 in cell 1, in r²SCAN+rVV10, PBEsol and HSE06, much of the spin lies in the film, away from the guest.", "At charge +2 in cell 2, in r²SCAN, r²SCAN+rVV10, PBEsol, HSE06 and DD-PBE0, an electron lies in the film, away from the guest."]}, "run_times": ["the guest's starting places, by geometry alone, 2 runs: 10 s each on 4 vCPUs (Intel Xeon).", "relaxations with a learned potential, and not DFT, 16 runs (106 atoms): 7 to 26 s each on one shared H100.", "relaxations at each charge, in r²SCAN at the searches' cutoff, in our DFT code, 2 runs (106 atoms): 1,174 to 1,995 s each on 16 vCPUs (AMD EPYC, Intel Xeon).", "relaxations at each charge, in r²SCAN at the searches' cutoff, in our DFT code, 4 runs (106 atoms): 229 to 503 s each on 4 vCPUs (AMD EPYC, AMD EPYC 9755).", "single points in r²SCAN, then r²SCAN+rVV10, then PBEsol, with the search for lower states, in our DFT code, 6 runs (105 to 106 atoms): 85 to 613 s each on 8 vCPUs (AMD EPYC, Intel Xeon).", "single points in HSE06, then DD-PBE0, with the search for lower states, in our DFT code, 2 runs (105 atoms): 16 to 19 s each on one H200.", "relaxations of the film with the guest taken out, in r²SCAN at the searches' cutoff, in our DFT code, 2 runs (105 atoms): 401 to 647 s each on 4 vCPUs (AMD EPYC).", "single points in r²SCAN, with the search for lower states, in our DFT code, 2 runs (105 atoms): 114 to 115 s each on 8 vCPUs (AMD EPYC, Intel Xeon).", "single points in HSE06, then DD-PBE0, with the search for lower states, in our DFT code, 4 runs (106 atoms): 15 to 41 s each on one H100.", "the free atom in r²SCAN, in our DFT code (1 atoms): 119 s on 8 vCPUs (AMD EPYC).", "the free atom in r²SCAN+rVV10, in our DFT code (1 atoms): 150 s on 8 vCPUs (AMD EPYC).", "the free atom in PBEsol, in our DFT code (1 atoms): 238 s on 8 vCPUs (AMD EPYC).", "the free atom in HSE06, in our DFT code (1 atoms): 66 s on 8 vCPUs (AMD EPYC).", "the free atom in DD-PBE0, in our DFT code (1 atoms): 399 s on 8 vCPUs (Intel Xeon).", "the guest's own crystal, relaxed in r²SCAN, in our DFT code (1 atoms): 37 s on 8 vCPUs (AMD EPYC).", "the guest's own crystal, relaxed in r²SCAN+rVV10, in our DFT code (1 atoms): 22 s on 8 vCPUs (AMD EPYC).", "the guest's own crystal, relaxed in PBEsol, in our DFT code (1 atoms): 11 s on 8 vCPUs (AMD EPYC)."]}